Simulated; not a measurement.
{"formula": "Tl2CaTa2O7", "space_group": "C2/m", "property": "Bader charges", "method": {"name": "r²SCAN+rVV10, with Bader's analysis of the density", "program": "our DFT code", "known_error": "In our tests on over 100 crystals, our DFT code's and VASP's mean charges of an element differed by 0.01 e in the median, and by about 0.3 e at most, in perchlorates, where our DFT code's match a calculation with all the electrons."}, "notes": ["Sites are numbered by element in the order of the structure's list, and are given only where an element's atoms differ by 0.05 e or more.", "A Bader charge is not an oxidation state: in a salt it's usually smaller, and in an alloy it also counts how the atoms share the space.", "Our own script averages the atoms' charges, and gives any maximum of the density on a bond between two like atoms of a non-metal or metalloid to those atoms.", "The values leave out spin–orbit coupling.", "The remaining notes are on the crystal's structure and ground state.", "The gap in r²SCAN+rVV10 is typically 20 to 30% too narrow, by our tests."], "caution": "The crystal's structure or ground state is in some doubt; see the notes after the results.", "structure": {"cell": {"a": 5.579, "b": 5.558, "c": 11.537, "beta": 100.86}, "sites": [["Tl", "4i", 0.1902, 0, 0.3963], ["Ca", "2a", 0, 0, 0], ["Ta", "4i", 0.4244, 0, 0.8192], ["O", "2b", 0, 0.5, 0], ["O", "4i", 0.3732, 0, 0.6538], ["O", "8j", 0.188, 0.2512, 0.8397]], "relaxed_in": "r²SCAN+rVV10", "starting_structure": "a calculated one from the Alexandria database"}, "values": {"mean_charges_e": {"Tl": 0.75, "Ca": 1.65, "Ta": 3.02, "O": -1.31}, "charges_of_unlike_sites_e": {"O1": -1.39, "O2": -1.23, "O3": -1.34}, "mean_basin_volumes_Å3": {"Tl": 26.1, "Ca": 12.2, "Ta": 8.8, "O": 13.4}}, "ground_state": {"method": "r²SCAN+rVV10", "program": "our DFT code", "energy_above_hull_meV_per_atom": 20, "magnetic_order": "none"}, "notes_on_the_results": {"notes": ["The remaining notes are on the crystal's structure and ground state.", "The crystal's strongest bonds, judged by their lengths, formed layers before its relaxation, and now form a three-dimensional network."]}, "run_times": {"this_property": ["Our DFT code, r²SCAN+rVV10 single point with Bader charges (12 atoms, 256 k-points): 11 s on 16 vCPUs (Intel Xeon)."]}}